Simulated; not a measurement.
{"material": "amorphous Si₄₇B₂₅Zn₁₆La₁₂ oxide", "nominal_atomic_percent": {"B": 9.42, "La": 4.52, "O": 62.34, "Si": 17.7, "Zn": 6.03}, "how_its_cells_were_made": "The learned potential PET-MAD-S 1.6 cooled 6 melts of about 100 atoms (starting temperature 4200 to 4400 K) at 110 to 120 K/ps, with its pressure corrected to DFT's, to 45% of their starting temperature, and then to 300 K in a few ps. VASP, in r²SCAN+rVV10 without spin, then relaxed each glass's atoms and volume at 0 K. Springs kept the hot anions from pairing. So fast a quench leaves more disorder than a real glass has, and the composition may really crystallise or unmix.", "cell": "Number 1 of 6. One cell's values scatter about the glass's.", "atoms_in_the_cell": {"B": 9, "La": 5, "O": 63, "Si": 18, "Zn": 6}, "structure": {"method": "A learned potential's quench, last relaxed in r²SCAN+rVV10 by our DFT code.", "cubic_cell_side_angstrom": 11.019, "positions_angstrom": {"B": [[9.47, 1.85, 7.5], [2.9, 3.95, 8.6], [4.48, 2.12, 9.01], [0.11, 5.81, 0.57], [3.85, 1.79, 4.24], [2.23, 5.47, 3.95], [8.19, 10.35, 7.53], [9.14, 5.46, 1.79], [7.18, 1.55, 7.25]], "La": [[2.21, 10.94, 1.5], [5.65, 4.93, 2.37], [9.42, 10.76, 0.06], [8.42, 2.48, 2.81], [10.83, 6.58, 5.74]], "O": [[6.76, 8.95, 4.75], [7.15, 0.2, 7.54], [0.42, 3.5, 10.26], [1.03, 2.92, 1.72], [4.13, 6.99, 7.81], [1.17, 4.73, 4.36], [0.86, 0.95, 10.95], [5.39, 9.73, 2.58], [10.52, 2.06, 4.25], [9.19, 10.25, 8.49], [4.16, 2.85, 5.07], [4.73, 9.59, 7.84], [3.74, 10.39, 10.17], [2.56, 9.01, 2.95], [1.84, 3.25, 8.09], [9.54, 1.01, 6.42], [7.89, 7.67, 0.21], [7.54, 5.92, 9.22], [3.24, 5.09, 3.13], [8.22, 2.31, 7.8], [2.25, 7.71, 9.45], [9.33, 6.78, 2.17], [6.23, 2.07, 6.48], [5.25, 1.85, 10.12], [0.98, 0.25, 5.58], [2.59, 9.1, 5.6], [10.04, 5.0, 0.85], [7.21, 0.62, 2.82], [9.67, 10.54, 4.42], [6.56, 3.44, 4.16], [1.58, 6.66, 7.1], [6.49, 2.96, 1.28], [1.21, 5.92, 1.35], [2.11, 6.84, 4.34], [4.0, 3.44, 0.93], [1.24, 8.72, 0.68], [8.8, 9.24, 2.22], [9.67, 2.02, 0.76], [11.01, 9.1, 9.53], [5.68, 4.66, 6.35], [4.09, 1.11, 8.2], [4.14, 3.42, 8.77], [10.57, 2.09, 8.24], [10.52, 4.72, 8.03], [5.85, 5.98, 0.34], [8.35, 9.36, 6.62], [8.48, 6.95, 5.46], [10.88, 8.3, 3.72], [10.99, 6.66, 10.47], [4.83, 0.82, 4.05], [2.68, 1.65, 3.57], [6.44, 7.62, 7.02], [4.84, 0.9, 1.42], [0.17, 9.19, 6.83], [6.74, 7.48, 2.61], [7.33, 10.63, 10.86], [2.23, 10.4, 7.84], [5.9, 7.97, 9.55], [4.54, 7.76, 4.15], [10.97, 10.58, 2.18], [9.69, 7.48, 7.93], [2.71, 5.22, 9.06], [8.15, 4.76, 2.31]], "Si": [[2.98, 8.24, 4.27], [1.54, 10.01, 6.44], [8.15, 7.81, 1.81], [0.95, 8.04, 10.31], [5.26, 8.1, 8.06], [5.67, 0.32, 2.77], [5.84, 8.51, 3.53], [0.31, 3.47, 8.64], [5.16, 2.38, 0.66], [7.56, 8.14, 5.91], [2.62, 6.63, 8.28], [5.7, 3.28, 5.51], [10.5, 0.72, 5.14], [10.14, 9.63, 3.17], [6.74, 6.82, 10.37], [0.21, 2.36, 0.42], [10.21, 8.97, 8.11], [3.66, 10.6, 8.57]], "Zn": [[6.63, 5.47, 7.62], [1.2, 2.87, 3.75], [5.57, 10.57, 10.62], [9.52, 5.96, 9.07], [2.39, 4.29, 1.51], [1.12, 7.71, 2.32]]}}, "density": {"method": "The volume that VASP's r²SCAN+rVV10 gave after the learned potential's quench.", "known_error": "It was 4% from the measured density (root mean square) in 45 oxide glasses and dense films.", "g_per_cm3": 3.35}, "thermal_conductivity": {"method": "Calculated by the harmonic theory of Allen and Feldman, in r²SCAN+rVV10 without spin, by our plane-wave PAW DFT code. That relaxed the cell's atoms again at its volume, to 0.003 eV/Å, and found its force constants by perturbation theory, at 500 eV and Γ. They were interpolated to 4×4×4 wavevectors, with the long-ranged forces of the Born charges. A mode's diffusivity sums its couplings to the others by the heat flux, and we gave that sum's delta function a Gaussian's standard deviation of 1.4 meV, which is four spacings of the lower half of the modes. The modes have Bose–Einstein statistics, and the structure is frozen at every temperature. Anharmonicity, the long free paths of sound waves, any electrons' heat and a film's interfaces are left out.", "known_error": "It usually reads low, and it failed its check on films. For about 55 bulk oxide glasses at room temperature, it gave a median 0.8 of the measured value, and 0.65 to 1.1 for eight in ten. About a quarter of those were measured as diffusivities, which we multiplied by our own heat capacities. For 19 oxide and nitride films the median was 0.8 too, but that range was 0.5 to 1.6, and it predicted the changes between one laboratory's films no better than assuming none. In–Zn and In–Ga–Zn oxides read 0.45 to 0.75, and no oxide of Hf or Zr could be checked. Other temperatures are nearly unchecked, and the cold values can be much lower still, as Si₃N₄'s was at 100 K.", "at_300_k_w_per_m_k": 0.673, "along_x_y_and_z_at_300_k_w_per_m_k": [0.686, 0.631, 0.701], "by_temperature_w_per_m_k": {"100 K": 0.374, "150 K": 0.49, "200 K": 0.57, "250 K": 0.629, "300 K": 0.673, "400 K": 0.734, "500 K": 0.774, "600 K": 0.801}}, "dielectric_response": {"method": "Perturbation theory in r²SCAN+rVV10 by our DFT code, on a shifted 2×2×2 mesh, with the ions' part from the harmonic modes at Γ. One soft mode can dominate that part in a cell.", "known_error": "These weren't themselves checked against measurements. In 356 oxide cells both constants were a median 2% above those of a method in VASP, whose static constant erred by about 25% against measured oxides. That one was 1.6 to 1.8 times too high for five of nine films with much La or Zr, and only 0.4 to 0.6 of the four highest measured constants, those of Nb₂O₅, SrTa₂O₆, LaLuO₃ and a bismuth borate.", "electronic_dielectric_constant": 2.69, "static_dielectric_constant": 7.42, "mean_born_charges_e": {"B": 2.24, "La": 3.89, "O": -1.76, "Si": 3.28, "Zn": 2.01}}, "run_times": ["r²SCAN+rVV10 relaxation, perturbation theory with a field and Allen–Feldman sums in our DFT code (101 atoms): 443 s on 16 vCPUs (AMD EPYC)."]}